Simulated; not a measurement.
{"film": "amorphous In₂O₃", "guest": "Zn", "method": "Plane-wave PAW DFT in our DFT code, at Γ, in fixed periodic cells with one added atom of the guest. Many starts were proposed by a learned potential, and r²SCAN found every structure here, with a cutoff of 330 eV, coarse grids and a held total spin. Energies are single points at those structures, with a free spin and the program's search for lower electronic states, in r²SCAN, r²SCAN+rVV10 and PBEsol at 570 eV, and in HSE06 and DD-PBE0 at 510 eV. (The cutoffs are smooth, and the program's warnings quote their upper ends, 10% higher.) Another method may prefer another site, spin or path than r²SCAN's. DD-PBE0 is PBE0 with 1/ε∞ of exact exchange, here 0.23. A full shell with a wide gap was tested for a magnetic state only in r²SCAN. There is no spin–orbit coupling, and no thermal or zero-point term. A cell's highest filled and lowest empty Kohn–Sham levels are given where they lie at the guest, shifted for its images, which can put them outside the gap.", "cells": "The film is modelled by 6 periodic cells, with no surface, which were chosen from 8 for a low energy and a wide gap. First the learned potential PET-MAD-S 1.6 quenched them from the melt at a median rate of about 60 K/ps, with springs to keep hot anions from pairing. r²SCAN, in an earlier build of our DFT code, then aged each by keeping whichever of over 100 local disturbances lowered it, and r²SCAN+rVV10 relaxed it to zero stress. This record uses 2 of them.", "check_against_measurements": "We found no measured energy of solution or charge level to check these against. Ten ions' bonds in silica, two silicate glasses and As₂Se₃ were a mean of 3.7% from those in X-ray absorption, and mostly too long, which missed our mark of 3%. The measured ions have compensating charges nearby, which these lack, and six are in a glass of another composition.", "known_errors": "Cells scatter by a median 0.14 eV, and in 10 trials another seed's first search moved the stablest energy by a mean of 0.15 eV (each about 6% of a typical one), and at worst by 0.65 eV. In cells four times as large, 9 energies at charge +1 moved by a mean of 0.02 eV (about 1%), 16 at +2 by 0.10 eV (2%), and 10 at higher charges by 0.25 eV (5%), and at worst by 0.53 eV. About a tenth of charged sites have a potential that is centred away from the guest, and can be further off. VASP's r²SCAN, at the same structures, differed from 21 energies of solution by a mean of 0.04 eV (1.5%). A search twice as hard found a site over 0.1 eV lower for 16 of 81 charges, and ended that much higher for 3. Real films have rarer and deeper sites, and other defects, than a few small cells do, and their density may differ.", "film_alone": {"atoms_in_a_cell": {"In": 42, "O": 63}, "density_g_per_cm3": 7.13, "r²SCAN_permittivity_at_Γ_as_a_median_of_three_cells": {"static": 15.25, "optical": 4.4}, "gap_at_Γ_eV": {"r²SCAN": 1.14, "r²SCAN+rVV10": 1.1, "PBEsol": 0.56, "HSE06": 2.1, "DD-PBE0": 2.64}}, "definitions": "An energy of solution is that of moving one atom from its own crystal (hcp Zn, relaxed in each semilocal method on a dense mesh), or from the vacuum, to the lowest site found in a cell. Any electrons go to or from the middle of that method's gap. A real contact sets another Fermi level, and each eV higher adds the charge × 1 eV, so a negative energy needn't mean that the metal dissolves. A charge is the whole cell's, and needn't be the guest's oxidation state. Its images are corrected by Kumagai and Oba's scheme. Charges from 0 to +2 were tried. A learned potential relaxed over 100 starts in a cell, in its voids and its bonds, and at each charge r²SCAN relaxed the lowest few and some others. In cell 1 r²SCAN also started from low sites found there for Cu, Mg and Ag. In cell 2 r²SCAN also started from low sites found there for Pd, Mg and Cu. The guest replaces no atom, so a slow reaction with the film could end lower. A charge has values only if r²SCAN leaves no loose electron, hole or spin in the film in at least half of the cells, though the film's own bonds may take up or give a pair of electrons. A level under 0 or over the gap lies in a band. Two of the film's atoms count as bonded up to 0.33 Å over their covalent radii's sum, unless both are Si, Ge, B or P and they share two or more N, O or C neighbours. A bond is listed as broken or made only if their distance also changes by over 0.5 Å, and a metal's contacts with metals, Si or Ge aren't listed.", "stablest_charge_at_mid-gap": {"r²SCAN": "+2", "r²SCAN+rVV10": "+2", "PBEsol": "+2", "HSE06": "+2", "DD-PBE0": "+2"}, "its_mean_energy_of_solution_eV": {"from_its_crystal": {"r²SCAN": -2.86, "r²SCAN+rVV10": -3.04, "PBEsol": -2.94}, "from_the_free_atom": {"r²SCAN": -4.33, "r²SCAN+rVV10": -4.72, "PBEsol": -4.52, "HSE06": -4.47, "DD-PBE0": -4.46}}, "methods_agree_on": {"the_sign_from_its_crystal": true, "the_sign_from_the_free_atom": true}, "by_charge": {"+2": {"mean_from_its_crystal_eV": {"r²SCAN": -2.86, "r²SCAN+rVV10": -3.04, "PBEsol": -2.94}, "mean_from_the_free_atom_eV": {"r²SCAN": -4.33, "r²SCAN+rVV10": -4.72, "PBEsol": -4.52, "HSE06": -4.47, "DD-PBE0": -4.46}, "r²SCAN_lowest_sites": {"cell 1": {"from_its_crystal_eV": -2.28, "charge_correction_in_that_eV": 0.35, "film's_bonds_changed": {"broken": {"In–O": 2}, "made": {"In–O": 2}}, "neighbours_Å": "O 1.93, O 1.94, O 2.00, O 2.03, In 2.64", "guest's_Bader_charge_e": 1.24, "cell's_moment_μB": 0, "atoms_within_3.6_Å_of_the_guest_xyz": "O 1.82 -0.63 -0.11; O -0.92 0.23 1.70; O -0.44 0.97 -1.69; O -1.08 -1.58 -0.69; In -2.40 0.12 -1.09; In 2.27 1.49 0.53; In 0.55 -2.72 0.23; O 0.54 2.73 0.67; O 1.85 0.37 2.53; O -2.55 1.84 0.40; In -1.17 2.47 1.79; In 0.14 -0.71 3.33; O -0.14 -2.65 2.21; In 0.44 3.01 -1.64; In -0.02 -0.04 -3.54; O 2.39 2.14 -1.57"}, "cell 2": {"from_its_crystal_eV": -3.44, "charge_correction_in_that_eV": 0.32, "film's_bonds_changed": {"broken": {"In–O": 2}, "made": {"In–O": 1}}, "neighbours_Å": "O 1.96, O 1.96, O 1.97, O 1.99", "guest's_Bader_charge_e": 1.27, "cell's_moment_μB": 0, "atoms_within_3.6_Å_of_the_guest_xyz": "O -1.42 0.98 0.92; O 0.01 -0.86 -1.77; O 1.59 1.07 0.43; O -0.01 -1.67 1.08; In -2.09 -0.90 1.69; O -0.55 2.19 -2.02; In 1.19 2.65 -0.92; O 2.63 -1.65 0.20; O -2.69 -1.54 -0.32; In 1.83 -1.42 2.14; In -2.28 2.16 -0.65; In 1.38 -2.78 -0.94; In 3.17 -0.03 -1.01; In -2.05 -1.18 -2.34; In 0.27 0.67 -3.31; O 2.17 1.38 -2.32"}}}}, "charges_with_no_value": {"0": "In r²SCAN an electron lies in the film, away from the guest, in most or all of the cells.", "+1": "In r²SCAN an electron lies in the film, away from the guest, in most or all of the cells."}, "run_times": ["the guest's starting places, by geometry alone, 2 runs: 11 s each on 4 vCPUs (Intel Xeon).", "relaxations with a learned potential, and not DFT, 12 runs (106 atoms): 3 to 16 s each on one shared H100.", "relaxations at each charge, in r²SCAN at the searches' cutoff, in our DFT code, 2 runs (106 atoms): 499 to 591 s each on 8 vCPUs (AMD EPYC, AMD EPYC 9755).", "relaxations at each charge, in r²SCAN at the searches' cutoff, in our DFT code, 2 runs (106 atoms): 163 to 189 s each on 4 vCPUs (AMD EPYC 9755).", "single points in r²SCAN, then r²SCAN+rVV10, then PBEsol, with the search for lower states, in our DFT code, 4 runs (105 to 106 atoms): 98 to 352 s each on 8 vCPUs (AMD EPYC, Intel Xeon).", "single points in HSE06, then DD-PBE0, with the search for lower states, in our DFT code, 2 runs (105 atoms): 24 to 28 s each on one H200.", "relaxations of the film with the guest taken out, in r²SCAN at the searches' cutoff, in our DFT code, 2 runs (105 atoms): 81 to 128 s each on 4 vCPUs (AMD EPYC).", "single points in HSE06, then DD-PBE0, with the search for lower states, in our DFT code, 2 runs (106 atoms): 27 to 42 s each on one H100.", "the free atom in r²SCAN, in our DFT code (1 atoms): 19 s on 8 vCPUs (AMD EPYC).", "the free atom in r²SCAN+rVV10, in our DFT code (1 atoms): 18 s on 8 vCPUs (AMD EPYC).", "the free atom in PBEsol, in our DFT code (1 atoms): 8 s on 8 vCPUs (AMD EPYC).", "the free atom in HSE06, in our DFT code (1 atoms): 29 s on 8 vCPUs (AMD EPYC).", "the free atom in DD-PBE0, in our DFT code (1 atoms): 77 s on 8 vCPUs (Intel Xeon).", "the guest's own crystal, relaxed in r²SCAN, in our DFT code (2 atoms): 11 s on 8 vCPUs (AMD EPYC).", "the guest's own crystal, relaxed in r²SCAN+rVV10, in our DFT code (2 atoms): 12 s on 8 vCPUs (AMD EPYC).", "the guest's own crystal, relaxed in PBEsol, in our DFT code (2 atoms): 8 s on 8 vCPUs (AMD EPYC)."]}